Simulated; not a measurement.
{"formula": "Pd6CuSb", "space_group": "C2/m", "property": "Mössbauer parameters", "of": {"nucleus": "121Sb"}, "method": {"name": "r²SCAN", "program": "dft", "known_error": "In our tests its isomer shifts missed 16 measured ones by 0.5 mm/s on average, and its quadrupole couplings missed 83 measured ones of various elements, three of them Sb's, by 10% in the median."}, "notes": ["The parameters are for atoms at rest. Velocities are for the γ ray of 37.13 keV. The coupling is eQVzz, for the ground level's tabulated quadrupole moment Q of −543 mb (Stone, IAEA, INDC(NDS)-0833, 2021).", "The isomer shift is against InSb, from the density at the nucleus by a straight line that is fitted to the measured shifts of 16 sites. In our tests that line put InSb itself at +0.47 mm/s, and not at zero. How well it ranks similar crystals hasn't been tested.", "Spin–orbit coupling is left out, which can move the gradients at and beside Sb. In our tests it moved some heavy elements' by next to nothing, and Bi's in Bi₂Se₃ by over half."], "values": {"sites": {"Sb": {"isomer_shift_mm_per_s": 1.7, "quadrupole_coupling_mm_per_s": 2.58, "Vzz_1e21_V_per_m2": -5.88, "asymmetry": 0.4, "Vzz_axis": "at 28° to its shortest bond (to Pd)"}}}, "structure": {"cell": {"a": 8.469, "b": 4.088, "c": 7.935, "beta": 117.98}, "sites": [["Pd", "4i", 0.2419, 0, 0.8758], ["Pd", "4i", 0.251, 0, 0.3707], ["Pd", "4i", 0.4971, 0, 0.764], ["Cu", "2a", 0, 0, 0], ["Sb", "2c", 0, 0, 0.5]], "relaxed_in": "r²SCAN", "starting_structure": "a calculated one from the Alexandria database"}, "ground_state": {"method": "r²SCAN", "program": "dft", "energy_above_hull_meV_per_atom": 18, "magnetic_order": "none"}, "notes_on_the_results": {"notes": ["By Löwdin's projections, Sb's valence shell holds 1.53 s and 3.18 p electrons, of which the p orbital along the axis of Vzz holds 1.09 electrons, and the two across it 1.05 each on average. These counts move charge from anions to cations, so they compare only between sites with like neighbours, and to about 0.03 electron. In our tests an imbalance of under 0.2 electron followed the gradient poorly. In a few test crystals an s electron was worth about −19 mm/s of shift, and a p electron +1."]}, "run_times": {"this_property": ["r²SCAN single point with electric field gradients, 2 runs (8 atoms): 25 s (1,728 k-points) and 51 s (3,600 k-points) on 16 vCPUs (AMD EPYC).", "r²SCAN single point (8 atoms, 720 k-points): 22 s on 16 vCPUs (AMD EPYC).", "Together these used 26 vCPU-minutes."]}}